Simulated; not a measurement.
{"formula": "SrTiO3", "space_group": "Pm-3m", "property": "the optical frequencies, with the atoms that move in each", "method": {"name": "lattice dynamics at Γ, starting from the crystal as relaxed in vdW-DF3-opt2", "program": "VASP 6.6.1", "run_in": "vdW-DF3-opt2", "as_run": ["VASP calculated the vibrations at Γ from displacements in vdW-DF3-opt2, for the relaxed crystal."], "in_general": "The harmonic frequencies at the zone centre of the primitive cell are calculated in the ground state's own method and magnetic order, for a metal or an insulator. They leave out the longitudinal shift, anharmonicity and the rest of the zone, so they can't show that a crystal is stable. Against 15 or more crystals' measurements, r²SCAN's and HSE06's highest frequency was typically 2 or 3% off, more if soft. Our DFT code gives the force constants, or VASP the forces on displaced atoms, from which our own scripts take them. The scripts impose the crystal's symmetry and the acoustic sum rule, and find the modes."}, "notes": ["VASP calculated the vibrations at Γ from displacements in vdW-DF3-opt2, for the relaxed crystal."], "caution": "Some of these results are doubtful; see the notes after them.", "structure": {"cell": {"a": 3.907}, "sites": [["Sr", "1a", 0, 0, 0], ["Ti", "1b", 0.5, 0.5, 0.5], ["O", "3c", 0, 0.5, 0.5]], "relaxed_in": "vdW-DF3-opt2", "starting_structure": "a measured one from the Crystallography Open Database"}, "values": {"lowest_optical_vibration_at_Γ_in_cm⁻¹": -74, "highest_vibration_at_Γ_without_the_longitudinal_shift_in_cm⁻¹": 533}, "notes_on_the_results": {"notes": ["Optical vibrations at Γ in cm⁻¹, each with the element that has the largest share of its kinetic energy: 74i (×3, 68% O), 160 (×3, 47% Ti), 236 (×3, 100% O), 533 (×3, 100% O). In a polar crystal these are the transverse frequencies.", "An imaginary frequency means that in vdW-DF3-opt2 the crystal would distort along that vibration. Moving the atoms along the vibration at 74i cm⁻¹ would lower the space group to P4mm, R3m or Amm2, or further, depending on how its components are combined.", "With an imaginary vibration, no element's frequency in step with its copies is given, nor the root mean square of all."], "on_the_method": {"caveats": ["An imaginary frequency means that in vdW-DF3-opt2 the crystal would distort along that vibration."]}}, "run_times": {"this_calculation": ["VASP, vdW-DF3-opt2 forces in one displaced cell for Γ phonons, 4 runs (5 atoms, 256 k-points): 25 to 68 s each on 16 vCPUs, summing to 3.1 min."]}}